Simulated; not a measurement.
{"formula": "GaTiI4", "space_group": "C2/m", "property": "effective masses", "method": {"name": "r²SCAN+U+rVV10 without spin–orbit coupling or phonons, as the bare bands' conductivity masses, averaged over each edge's carriers at 300 K", "program": "The DFT code and BoltzTraP2 26.3.1"}, "notes": ["The layers lie in the bc plane.", "A carrier's mass is the harmonic mean over directions.", "The distance to the next band is the least at one k-point, among the states within 0.1 eV of the edge.", "Spin–orbit coupling on its heavy atoms can change the masses markedly.", "The moments are held in their order, which a real crystal may have lost at 300 K. Another order, even of nearly the same energy, can halve or double a heavy mass.", "Values are capped at 50 mₑ. A heavier mass is only rough, and the interpolation's noise can make it far too light.", "These masses can depend strongly on the U, and with the same U two codes differed by a quarter in one of our tests. Real carriers in such a crystal may hop as small polarons, which are left out.", "The remaining notes are on the crystal's structure and ground state.", "In our tests on five chlorides and bromides, the gap in r²SCAN with a U was up to 1.5 eV too narrow.", "r²SCAN+U+rVV10 can choose the wrong magnetic order, or give one to a crystal that really has none.", "A U can give moments to a compound with one d electron that really has none, as it does the metal SrVO₃, and VO₂, whose ions really pair."], "caution": "Some of these results are doubtful; see the notes after them.", "values": {"electron_mass_mₑ": 4.1, "electron_masses_by_direction_mₑ": {"along b": 1.5, "at 15° from the normal to the ab plane": 26, "at 15° from a": "over 50"}, "electron_mass_within_layers_mₑ": 2.8, "electron_density_of_states_mass_mₑ": 6.5, "effective_density_of_conduction_states_at_300_K_per_cm3": 4.2e+20, "distance_to_the_next_conduction_band_of_its_spin_eV": 0.11, "hole_mass_mₑ": 0.37, "hole_masses_by_direction_mₑ": {"at 3° from c": 0.22, "along b": 0.37, "at 3° from the normal to the bc plane": 1.2}, "hole_mass_within_layers_mₑ": 0.28, "hole_density_of_states_mass_mₑ": 0.43, "effective_density_of_valence_states_at_300_K_per_cm3": 7.2e+18, "distance_to_the_next_valence_band_of_its_spin_eV": 0.8}, "structure": {"cell": {"a": 15.06, "b": 4.205, "c": 7.666, "beta": 117.66}, "sites": [["Ga", "2a", 0, 0, 0], ["Ti", "2d", 0, 0.5, 0.5], ["I", "4i", 0.1217, 0, 0.7617], ["I", "4i", 0.3762, 0, 0.6766]], "relaxed_in": "r²SCAN+U+rVV10 (U = 1.4 eV on Ti)", "starting_structure": "a calculated one from the Alexandria database"}, "ground_state": {"method": "r²SCAN+U+rVV10", "program": "dft", "energy_above_hull_meV_per_atom": 51, "magnetic_order": "antiferromagnetic"}, "notes_on_the_results": {"notes": ["Electrons: 1.47 mₑ along b, 25.9 at 15° from the normal to the ab plane and 55 at 15° from a, with a harmonic mean of 4.07. Within the layers the mass runs from 1.47 mₑ along b to 34.1 along c, with a harmonic mean of 2.82. Their density-of-states mass, with all bands and valleys, is 6.53 mₑ. At the edge's own wavevector, the next band of its spin lies 0.29 eV higher. Among the states within 0.1 eV of the edge, that vertical distance falls to about 0.11 eV.", "The gap of these bands, 0.30 eV, is well under HSE06's, 0.79, but HSE06 can overstate the gaps of such compounds, so either may be the nearer.", "The real crystal may be a metal, without these band edges.", "The magnetic cell is twice as large as the crystal's primitive cell. That folds the bands, so the next band can be the same one, brought from another wavevector."], "on_the_method": {"known_error": "We have no test on magnets or on bands as narrow as its electrons', whose masses depend strongly on the functional and the U, and whose real carriers often hop as small polarons."}}, "run_times": {"this_property": ["r²SCAN+U+rVV10 single point with band energies, 7 runs (12 atoms, 120 k-points, spin-polarised): from 14 s (bands at 1 k-point) to 2.2 min (bands at 320 k-points) on 16 vCPUs, summing to 7.3 min.", "BoltzTraP2, band interpolation and Boltzmann transport (12 atoms, 6 bands, 574 irreducible k-points): 22 s on 4 vCPUs (AMD EPYC).", "Together these used 2.0 vCPU-hours."]}}